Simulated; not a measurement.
{"formula": "La3RhCu2In3", "space_group": "P-62m", "property": "relaxed structure and formation energy", "method": {"name": "r²SCAN", "program": "dft", "known_error": "On alloys and other crystals with few anions or none in our tests, it missed measured formation enthalpies by 0.05 eV per atom and volumes by 1.5% on average."}, "notes": ["A learned potential took the relaxation's first steps, and DFT finished it. No distortion of lower symmetry was looked for, except any that an order of spins or orbitals brings, so the crystal may be unstable against one.", "The hull is built from a list of measured and predicted phases of these elements, in the same method. Most of those were relaxed by a learned potential and then loosely by DFT, which in a few left the potential's cell as it was.", "In our tests the cohesive energies of 22 transition metals missed by 0.4 eV per atom on average, and a compound carries its elements' errors in proportion.", "The states at the Fermi level are averaged over about 0.1 eV.", "The formation energy is relative to double hcp La, fcc Rh, fcc Cu and tetragonal In.", "Our list of phases has no other structure of this formula, so none was compared."], "structure": {"cell": {"a": 7.445, "c": 4.407}, "sites": [["La", "3f", 0.4096, 0, 0], ["Rh", "1a", 0, 0, 0], ["Cu", "2d", "1/3", "2/3", 0.5], ["In", "3g", 0.7579, 0, 0.5]], "relaxed_in": "r²SCAN", "before_relaxation": {"source": "a calculated one from the Open Quantum Materials Database", "space_group": "P-62m", "cell": {"a": 7.619, "c": 4.268}, "sites": [["La", "3f", 0.4095, 0, 0], ["Rh", "1a", 0, 0, 0], ["Cu", "2d", "1/3", "2/3", 0.5], ["In", "3g", 0.7542, 0, 0.5]]}}, "values": {"formation_energy_eV_per_atom": -0.551, "energy_above_hull_meV_per_atom": 42, "cohesive_energy_eV_per_atom": 4.13, "band_gap_eV": 0.0, "states_at_fermi_level_per_eV_per_atom": 0.81, "unenhanced_sommerfeld_coefficient_mJ_per_K2_per_mol_of_atoms": 1.92, "density_g_per_cm3": 7.78, "volume_Å3_per_atom": 23.5, "magnetic_order": "none", "dimensions_of_bonding": 3, "is_polar": false, "nearest_neighbours_Å": {"Rh–In": 2.85, "Cu–In": 2.88, "La–Rh": 3.05}, "neighbours": {"La": "1 Rh at 3.05 Å, 4 Cu at 3.15 Å, 6 In (2 at 3.40 and 4 at 3.45 Å) and 4 La at 3.90 Å", "Rh": "6 In at 2.85 Å and 3 La at 3.05 Å", "Cu": "3 In at 2.88 Å and 6 La at 3.15 Å", "In": "2 Rh at 2.85 Å, 2 Cu at 2.88 Å, 2 In at 3.12 Å and 6 La (2 at 3.40 and 4 at 3.45 Å)"}, "lowest_mixture_of_other_formulas": [{"formula": "La11Rh4In9", "space_group": "Cmmm", "share_of_atoms": 0.381, "formation_energy_eV_per_atom": -0.757, "structure_is_from": "Alexandria"}, {"formula": "LaCu5In", "space_group": "Pnnm", "share_of_atoms": 0.278, "formation_energy_eV_per_atom": -0.233, "structure_is_from": "the Materials Project"}, {"formula": "La3Rh2CuIn3", "space_group": "P-62m", "share_of_atoms": 0.214, "formation_energy_eV_per_atom": -0.712, "structure_is_from": "OQMD"}, {"formula": "La3In5", "space_group": "Cmcm", "share_of_atoms": 0.127, "formation_energy_eV_per_atom": -0.686, "structure_is_by_analogy": true}], "energy_above_that_mixture_meV_per_atom": 42}, "notes_on_the_results": {"notes": ["No lower state came from starting with parallel or opposed spins."]}, "run_times": {"relaxation_and_ground_state": ["The learned potential PET-MAD, first guess at the structure, which DFT may not use (9 atoms): 12 s on 4 vCPUs (AMD EPYC).", "r²SCAN single point, 13 runs: from 15 s (9 atoms, 288 k-points, light settings) to 5.8 min (9 atoms, 200 k-points, spin-polarised, light settings) on 4 vCPUs (AMD EPYC), summing to 24 min.", "r²SCAN single point, 5 runs (18 atoms, spin-polarised, light settings): from 42 s (100 k-points) to 3.8 min (144 k-points) on 16 vCPUs (AMD EPYC), summing to 13 min.", "r²SCAN relaxation (9 atoms, 225 k-points, 7 steps): 83 s on 4 vCPUs (AMD EPYC).", "r²SCAN single point with band energies (9 atoms, 243 k-points, bands at 116 k-points): 14 s on 16 vCPUs (AMD EPYC).", "Together these used 5.2 vCPU-hours."]}}